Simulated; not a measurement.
{"formula": "Ti3WB4", "space_group": "Pm", "property": "surface energy and work function", "of": {"face": "(1 0 0)", "terminations": ["Ti, with B at 0.09 Å and B at 1.02 Å beneath it as cut", "TiB, with B at 0.96 Å beneath it as cut"]}, "method": {"name": "r²SCAN on a slab", "program": "dft", "known_error": "In our r²SCAN tests, work functions were 0.2 eV too low on average and up to 0.7 (37 faces of 16 crystals), and five elements' mean surface energies within 21% of measurement; compounds' are untested."}, "notes": ["The surface stress is rough: in our test on one face of a metal, it went from 0.8 to 1.9 N/m with the mesh and the thickness.", "The cut breaks 38.2 Ti–B (2.32 to 2.53 Å), 21.8 Ti–Ti (2.90 to 3.26 Å), 10.9 Ti–W (2.88 Å) and 5.5 W–B (2.52 Å) bonds per nm², for the two new faces together.", "The slab's two sides differ, so its energy and stress are their means, and any pair of numbers is in the order of the terminations.", "The slab is bare and stoichiometric. A learned potential (PET-OMat) chose its cut and starting positions, from which r²SCAN relaxed it, with its middle held. A reconstruction may have been missed, and no other thickness was tried.", "The values leave out spin–orbit coupling."], "structure": {"cell": {"a": 4.536, "b": 3.045, "c": 6.019, "beta": 90.39}, "sites": [["Ti", "1a", 0, 0, 0], ["Ti", "1a", 0.26, 0, 0.4964], ["Ti", "1b", 0.5042, 0.5, 0.849], ["W", "1b", 0.7563, 0.5, 0.3516], ["B", "1a", 0.479, 0, 0.1434], ["B", "1a", 0.7754, 0, 0.6415], ["B", "1b", 0.2756, 0.5, 0.204], ["B", "1b", 0.9809, 0.5, 0.7019]], "relaxed_in": "r²SCAN", "starting_structure": "a guess, made by putting other elements into another crystal's structure, and relaxing or resizing it with learned potentials", "slab": {"atoms": 24, "thickness_A": 13.6, "surface_cell": {"a": 3.05, "b": 6.02, "gamma": 90.0}}}, "values": {"mean_surface_energy_J_per_m2": 3.58, "work_function_eV": [4.06, 3.8], "mean_tensile_surface_stress_averaged_over_directions_N_per_m": 1.9, "outer_atoms_move_out_from_slab_middle_A": [{"Ti": -0.04}, {"B": -0.17, "Ti": 0.03}]}, "ground_state": {"method": "r²SCAN", "program": "dft", "energy_above_hull_meV_per_atom": 0, "magnetic_order": "none"}, "notes_on_the_results": {"notes": ["Another cut of this face gives 3.24 J/m², as the mean of its two sides."]}, "run_times": {"this_property": ["The learned potential PET-OMat, first guess at the structure, which DFT may not use (8 atoms): 10 s on 4 vCPUs (AMD EPYC).", "The learned potential PET-OMat, screening and relaxations of candidate slabs, 3 runs (at most 112 atoms): from 44 s (1 face) to 2.4 min (15 faces) on 16 vCPUs (Intel Xeon), summing to 3.9 min.", "r²SCAN relaxation in a fixed cell, 5 runs (cell with vacuum): from 20 s (24 atoms, 72 k-points, 5 steps) to 2.0 min (48 atoms, 48 k-points, 7 steps) on 16 vCPUs, summing to 4.9 min.", "r²SCAN single point, 9 runs: from 10 s (8 atoms, 2,430 k-points) to 59 s (48 atoms, 108 k-points, cell with vacuum) on 16 vCPUs, summing to 4.6 min.", "Together these used 3.6 vCPU-hours.", "These runs were for 5 cuts of its faces together."]}}